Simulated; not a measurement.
{"formula": "Fe4As5O13", "space_group": "P-1", "property": "band gap", "method": {"name": "HSE06, without phonons or spin–orbit coupling", "program": "dft", "known_error": "In our tests on 44 magnetic insulators of 3d metals, HSE06 missed the measured gap, mostly an edge of absorption, by 0.7 eV on average, and was usually too wide."}, "notes": ["Those differ slightly, which adds to the error of any difference between the runs, and can by itself fail a check.", "The least direct gap is taken within one spin.", "Coordinates of k are in the reciprocal axes of the conventional cell.", "The remaining notes are on the crystal's structure and ground state.", "r²SCAN+U can choose the wrong magnetic order, or give one to a crystal that really has none."], "caution": "The crystal's structure or ground state is in some doubt; see the notes after the results.", "structure": {"cell": {"a": 9.02, "b": 9.176, "c": 9.186, "alpha": 94.14, "beta": 115.94, "gamma": 112.76}, "sites": [["Fe", "1a", 0, 0, 0], ["Fe", "1b", 0, 0, 0.5], ["Fe", "2i", 0.2669, 0.2016, 0.3827], ["Fe", "2i", 0.3494, 0.3835, 0.8035], ["Fe", "2i", 0.4688, 0.218, 0.106], ["As", "2i", 0.1007, 0.7962, 0.3008], ["As", "2i", 0.1609, 0.8379, 0.8317], ["As", "2i", 0.2138, 0.4303, 0.0968], ["As", "2i", 0.2962, 0.5506, 0.5399], ["As", "2i", 0.4681, 0.0964, 0.7383], ["O", "2i", 0.0052, 0.1493, 0.3546], ["O", "2i", 0.0186, 0.3665, 0.8914], ["O", "2i", 0.0936, 0.2059, 0.6855], ["O", "2i", 0.1399, 0.9697, 0.2219], ["O", "2i", 0.1435, 0.2388, 0.1479], ["O", "2i", 0.2186, 0.0207, 0.9709], ["O", "2i", 0.2632, 0.0658, 0.5514], ["O", "2i", 0.2923, 0.5656, 0.7341], ["O", "2i", 0.3658, 0.9177, 0.8006], ["O", "2i", 0.3724, 0.4105, 0.0378], ["O", "2i", 0.376, 0.3964, 0.5818], ["O", "2i", 0.4739, 0.2441, 0.8761], ["O", "2i", 0.4908, 0.2651, 0.3709]], "relaxed_in": "r²SCAN+U (U = 2.5 eV on Fe)", "starting_structure": "a measured one from the Crystallography Open Database"}, "values": {"band_gap_eV": 1.62, "gap_type": "indirect, but nearly direct", "valence_top_at": "Γ", "conduction_bottom_at": "zone-boundary point k = (0.5, 0, −0.5)", "least_direct_gap_eV": 1.63, "least_direct_gap_at": "zone-boundary point k = (0, 0.5, 0)", "sizes_of_the_largest_moments_within_atomic_spheres_μB": {"Fe": 4.03, "O": 0.15}}, "ground_state": {"method": "r²SCAN+U", "program": "dft", "energy_above_hull_meV_per_atom": 0, "band_gap_eV": 1.18, "magnetic_order": "ferrimagnetic", "kind_of_order_is_decided_in_this_method": false}, "notes_on_the_results": {"notes": ["Both edges belong to the minority spin.", "The remaining notes are on the crystal's structure and ground state.", "The magnetic order is undecided, since the lowest states are too close to rank with confidence."]}, "run_times": {"this_property": ["HSE06 single point with band energies (44 atoms, 18 k-points, bands at 6 k-points, spin-polarised): 3.3 min on 32 vCPUs (AMD EPYC).", "PBEsol+U single point, 2 runs (44 atoms, 8 k-points, spin-polarised): 35 s to 1.9 min each on 4 vCPUs (Intel Xeon).", "PBEsol+U search for the lowest filling of the orbitals (44 atoms, 8 k-points, spin-polarised, light settings): 61 s on 16 vCPUs (AMD EPYC).", "HSE06 single point with band energies (44 atoms, 18 k-points, bands at 6 k-points, spin-polarised): 18 min on 32 vCPUs (AMD EPYC).", "Together these used 12 vCPU-hours."]}}